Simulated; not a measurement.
{"formula": "MgZn3Se4", "space_group": "I-42m", "property": "point defect", "of": {"defect": "Al on Zn's site", "site": ["Zn", "2b", 0, 0, 0.5]}, "method": {"name": "DD-RSH-CAM supercell at one k-point, with the atoms held where r²SCAN left them after a search in PBEsol, and corrected for its size", "program": "VASP 6.6.1, with our DFT code for the band gap and the permittivities, and pydefect 0.10.1 for the correction", "known_error": "Seventeen donors' levels were 0.19 eV from measured ones on average, but the six deeper than 0.1 eV were 0.4 off and the worst 1.7."}, "notes": ["Only the nearest neighbours are listed, so longer bonds may be left out.", "A shallow level's depth isn't the hybrid's own, since the model takes its mass and permittivity from the study in r²SCAN.", "The remaining notes are on the crystal's structure and ground state.", "The gap in r²SCAN is typically 20 to 30% too narrow, by our tests."], "caution": "Some of these results are doubtful; see the notes after them.", "values": {"host_band_gap_eV": 3.38, "stable_charges": [1, 0], "transition_levels": [{"charges": "+1/0", "above_valence_band_eV": 3.35, "below_conduction_band_eV": 0.03, "kind": "shallow donor"}]}, "structure": {"cell": {"a": 5.739, "c": 11.464}, "sites": [["Mg", "2a", 0, 0, 0], ["Zn", "2b", 0, 0, 0.5], ["Zn", "4d", 0, 0.5, 0.25], ["Se", "8i", 0.2422, 0.2422, 0.3718]], "relaxed_in": "r²SCAN", "starting_structure": "a calculated one from the Alexandria database"}, "ground_state": {"method": "r²SCAN", "program": "our DFT code", "energy_above_hull_meV_per_atom": 11, "magnetic_order": "none"}, "notes_on_the_results": {"notes": ["Charges from +1 to −1 were calculated, in a supercell of 48 atoms whose images lie 10.7 Å apart. There, at one mean-value k-point, away from Γ, VASP relaxed ten defect structures with PBEsol, and then, with r²SCAN, the best at each charge that the defect held. A relaxation stops, often at its first step in the second functional, once it is predicted to gain under 4 meV more in the first or 8 meV in the second, and that gain is counted. One that runs out of steps may have up to 50 meV left. The size correction (after Kumagai and Oba) uses a static permittivity of 8.7. Of two sites it is on the one that is lowest at a charge of +1, by 0.04 eV in PBEsol. Its other charges were started only there, and on another site its levels may differ.", "VASP then ran DD-RSH-CAM on three of the defect's structures and on the perfect cell, with the atoms held. Those are the states that were stable in r²SCAN or might become so, and the hybrid hasn't tested any other charge. The valence-band top is the perfect cell's highest level, moved by r²SCAN's step from its k-point to the true top, and the gap of 3.4 eV is DD-RSH-CAM's by our DFT code. DD-RSH-CAM's share of exact exchange falls from 100% at short range to 17% at long range, which is the inverse of the crystal's electronic permittivity, and is half way between at 0.4 Å.", "As the Fermi level rises through the gap, the defect's charge goes from +1 to 0. (+1/0) is shallow: no deeper state of its electron was found, and a hydrogen-like model with a calculated band mass of 0.16 free-electron masses binds it by roughly 0.029 eV. No negative state was found to be stable in the gap (though the crossing (+1/−1) lies only 0.27 eV inside the conduction band).", "Counting from the valence-band top, the study from r²SCAN's energies, in HSE06's gap of 2.7 eV, has (+1/0) shallow, about 0.029 eV from the conduction-band bottom by a hydrogen-like model.", "At a charge of +1, it has 4 Se at 2.40 Å, where Zn had 4 Se at 2.45 Å."]}, "run_times": {"this_property": ["Our DFT code, r²SCAN DFPT permittivity and Born charges with their ground state (8 atoms, 75 k-points, further k-points of its own for the field's response): 36 s on 4 vCPUs (AMD EPYC 9R45).", "Our DFT code, RPA@r²SCAN dielectric matrix at one q-point with its ground state (8 atoms, 4 k-points, 788 empty bands, 150 eV screening cutoff): 10 s on 16 vCPUs (AMD EPYC).", "Our DFT code, DD-RSH-CAM single point (8 atoms, 75 k-points): 35 s on 16 vCPUs (Intel Xeon).", "Our DFT code, DD-RSH-CAM's screened stand-in single point with band energies (8 atoms, 75 k-points, bands at 1 k-point): 54 s on 16 vCPUs (AMD EPYC).", "Our DFT code, r²SCAN single point (8 atoms, 75 k-points): 8 s on 4 vCPUs (Intel Xeon 6975P-C).", "Our DFT code, HSE06 single point with band energies (8 atoms, 75 k-points, bands at 1 k-point): 45 s on 16 vCPUs (Intel Xeon).", "Our DFT code, r²SCAN single point with band energies (8 atoms, 5×5×5 k-mesh, bands at 4 k-points): 6 s on 4 vCPUs (Intel Xeon 6975P-C).", "Our DFT code, r²SCAN DFPT Γ-point phonons, permittivity and Born charges with their ground state (8 atoms, 75 k-points, further k-points of its own for the field's response): 2.3 min on 4 vCPUs (Intel Xeon Platinum 8488C).", "pydefect, finite-size charge corrections, 11 runs: 2 s each on 4 vCPUs, summing to 22 s.", "Its runs, timed or not, include those on the perfect crystal, and the semilocal search for the defect's structures."]}}